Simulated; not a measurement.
{"material": "amorphous SiO₂/largely crystalline HfO₂ with an oxide layer of 50% Mg and 50% Nb", "family": "dipole layers between amorphous silica and largely crystalline hafnia", "design": {"dopant": "Nb", "codopant": "Mg", "share": 50}, "added_cations_1e14_per_cm2": {"Mg": 3.63, "Nb": 3.63}, "method": "Learned potentials made this structure. NEP89 quenched the two films, and PET-MAD relaxed them, and then, with every mass set to 25 u, melted the middle of the stack at 5000 K, held it at 3200 K for 4.5 ps, cooled it to 1400 K in 9 ps and then to 100 K, and relaxed it. r²SCAN at 500 eV (PAW, Γ point, dipole correction) then relaxed it for up to 12 steps, towards 0.12 eV/Å. Atoms tagged 0 stayed where the potentials put them, and those tagged 2 moved as one body. The undoped stacks' and crystalline oxides' values were calculated beforehand in the DFT code, with the same PAW files. A threshold shift is the vacuum step of a blank, which is the same stack with a layer of HfO₂, less this stack's.", "check_against_measurements": "This method missed its check: for six elements, differences between mean shifts were 0.32 V off, where 0.25 was allowed and predicting no change gives 0.44. That supports a large change's direction, and not its size. The other quantities are unchecked. No measured shift was compared for Nb.", "limits": "There is no silicon channel, gate metal or fixed charge, and the layer was put at the interface by hand. The potentials have no explicit long-range electrostatics. PET-MAD's energies favour large dipoles more than r²SCAN's do, so it probably exaggerates differences between layers. The slab's free faces can set its gap. The melt's height is fixed by an assumed volume for each oxide, which the added thickness mostly repeats.", "note": "This is one small glass. Its step scatters from glass to glass by 0.6 to 1.2 V, depending on the layer, so only the mean of many is a prediction. A state's shares are as the DFT code divides it among the atoms, and another division would give other shares.", "zero_of_the_shifts": "The blank only adds HfO₂ to HfO₂, which should shift nothing, yet its vacuum step lies 0.26 ± 0.05 V from that of the stack with no layer, for an unknown cause. So the zero of these shifts is unsure by about that much, and those from the blank were mostly more negative than the measured ones. This layer's mean shift is negative from the blank and positive from the stack with no layer, so the calculation doesn't show which way it moves a threshold.", "threshold_shift_of_all_cells_V": {"mean": -0.062, "standard_error": 0.082, "cells": 128, "mean_from_the_stack_with_no_layer": 0.203}, "r2SCAN": {"vacuum_step_hafnia_less_silica_eV": -1.623, "slab_gap_eV": 3.105, "highest_filled_state_shares": {"Si": 0.04, "O": 0.96, "Hf": 0.0, "Mg": 0.01, "Nb": 0.0}, "lowest_empty_state_shares": {"Si": 0.01, "O": 0.31, "Hf": 0.04, "Mg": 0.0, "Nb": 0.64}, "threshold_shift_V": -0.29, "largest_force_left_eV_per_angstrom": 0.082, "dopants": {"Mg": {"effective_coordination_number": 4.4, "oxygen_bond_angstrom": 2.048, "share_of_its_oxygens_on_Si": 0.56, "share_of_its_oxygens_on_Hf": 0.5}, "Nb": {"effective_coordination_number": 5.07, "oxygen_bond_angstrom": 1.955, "share_of_its_oxygens_on_Si": 0.35, "share_of_its_oxygens_on_Hf": 0.55}}, "Si_O_Si_bridges": 40, "oxygens_on_one_Si": 16, "O_O_bonds": 0}, "structure_from_the_learned_potentials": {"cell_angstrom": [10.5, 10.5, 29.0], "elements": "Si Si O O O O Si Si O Si Si Si O O Si O O O O O Si Si Si O Si Si O O Si Si O Si O O O O O Si Si O O O O O O O O O O O Si O Si O O O Si O O O Si O O O O O O O O Si Si O O O O O O O O Hf Hf O Hf Hf O O Hf O O Hf Hf O O O Hf O O O O O O O Hf O O Hf Hf Hf Hf O O Hf Hf O O O Hf Hf O O O O O O Hf O O Hf Hf O O O O Hf O O Hf O O O Hf O Hf O Mg Mg Mg O O O O Nb O Nb O Nb O O O Nb O O O Mg O O", "tags": "0101000101110111110101010110000011101111000110111011010110100001100110101222221122222221122112121212111111122221122122211121221212122111112211111111111111111111111111", "positions_angstrom": [[0.085, 1.847, 6.324], [1.123, 8.252, 9.393], [5.733, 1.923, 8.987], [2.854, 4.247, 12.19], [9.48, 2.924, 5.693], [9.494, 8.159, 6.264], [8.336, 3.964, 6.32], [2.262, 9.994, 11.868], [6.788, 7.422, 6.034], [4.165, 3.84, 11.37], [6.934, 1.888, 10.07], [4.968, 0.961, 11.964], [6.843, 3.628, 5.745], [3.029, 6.732, 11.523], [4.622, 6.875, 11.218], [4.815, 2.568, 12.162], [5.139, 5.215, 11.304], [8.044, 8.447, 10.721], [8.656, 5.58, 6.216], [3.459, 1.186, 14.318], [0.212, 9.227, 6.615], [10.456, 0.279, 13.709], [4.4, 2.756, 8.592], [9.612, 9.379, 13.802], [8.275, 7.118, 6.696], [8.712, 7.324, 9.859], [1.722, 9.132, 10.627], [4.267, 8.167, 5.253], [3.259, 9.254, 6.003], [3.869, 7.798, 8.371], [1.657, 8.867, 5.892], [5.261, 3.991, 6.006], [8.266, 4.443, 18.158], [9.991, 3.643, 9.945], [0.68, 5.441, 11.376], [4.216, 2.88, 5.381], [8.087, 7.322, 14.726], [9.38, 8.328, 15.049], [9.768, 4.747, 11.09], [3.702, 3.382, 9.893], [1.594, 2.156, 5.775], [10.28, 0.24, 6.128], [2.362, 7.375, 8.799], [4.732, 7.647, 9.758], [3.534, 0.412, 11.375], [8.092, 7.309, 8.316], [8.378, 1.531, 9.402], [9.502, 1.593, 13.699], [7.041, 3.229, 10.862], [3.715, 9.208, 7.574], [0.967, 1.136, 16.406], [8.556, 5.816, 10.65], [5.203, 6.975, 5.932], [9.141, 4.119, 12.446], [8.313, 3.641, 7.9], [5.541, 7.658, 12.224], [3.142, 2.54, 15.204], [0.012, 2.103, 7.926], [10.348, 7.367, 9.799], [4.516, 6.73, 7.372], [3.172, 1.799, 6.052], [5.078, 5.465, 5.306], [3.427, 1.845, 7.663], [5.462, 10.496, 13.176], [0.974, 0.307, 12.442], [3.462, 0.288, 5.496], [4.916, 3.97, 7.619], [2.124, 3.695, 14.8], [6.311, 0.628, 11.019], [9.313, 2.744, 8.794], [2.034, 5.654, 12.222], [0.502, 9.185, 8.234], [8.358, 0.87, 18.156], [4.224, 4.298, 21.934], [1.748, 2.543, 23.692], [4.557, 6.048, 23.746], [9.806, 2.541, 23.747], [1.748, 6.046, 23.693], [7.801, 7.359, 17.913], [9.49, 6.112, 18.493], [3.114, 9.545, 22.219], [6.996, 9.547, 23.691], [5.702, 7.794, 23.321], [0.45, 4.29, 23.322], [4.224, 0.796, 21.935], [1.696, 7.796, 21.733], [0.449, 7.792, 23.32], [2.814, 8.089, 18.286], [5.671, 8.928, 15.26], [0.452, 0.791, 23.322], [8.365, 9.544, 22.219], [3.088, 0.715, 18.521], [5.542, 5.96, 19.423], [9.476, 0.793, 21.934], [4.204, 2.476, 18.517], [6.947, 7.792, 21.734], [7.097, 4.143, 13.953], [1.748, 9.543, 23.692], [2.887, 9.168, 13.185], [6.998, 6.047, 23.693], [0.685, 0.146, 17.651], [5.444, 0.645, 18.084], [6.772, 4.251, 19.596], [1.68, 6.12, 13.694], [5.784, 3.723, 17.831], [3.874, 6.268, 18.163], [1.546, 4.34, 19.482], [3.113, 6.048, 22.219], [5.699, 0.794, 23.321], [4.556, 9.544, 23.746], [6.994, 2.543, 23.691], [6.261, 4.085, 15.878], [1.323, 7.918, 19.732], [9.807, 6.042, 23.744], [1.696, 4.295, 21.736], [0.216, 7.516, 15.458], [8.363, 2.541, 22.22], [8.364, 6.042, 22.219], [4.554, 2.548, 23.747], [7.97, 9.44, 19.918], [2.77, 2.62, 20.082], [0.343, 2.538, 19.218], [9.474, 4.29, 21.935], [8.08, 2.575, 20.013], [3.114, 2.547, 22.219], [6.946, 0.794, 21.735], [0.268, 9.646, 19.95], [5.699, 4.296, 23.322], [9.201, 2.646, 17.942], [6.944, 4.296, 21.736], [8.06, 6.097, 20.108], [1.697, 0.797, 21.734], [9.475, 7.793, 21.932], [6.7, 7.731, 19.604], [0.062, 7.819, 18.107], [2.805, 6.123, 19.928], [6.908, 0.779, 19.584], [7.909, 2.932, 15.995], [4.225, 7.796, 21.932], [9.806, 9.542, 23.746], [1.398, 0.767, 19.644], [5.538, 2.506, 19.974], [1.257, 5.383, 15.449], [5.444, 9.478, 20.006], [9.407, 9.582, 18.222], [1.685, 8.23, 16.606], [7.123, 4.731, 11.973], [3.257, 9.506, 16.149], [4.588, 3.117, 15.592], [2.834, 9.521, 20.162], [3.188, 4.29, 18.199], [4.029, 9.86, 14.526], [6.039, 6.086, 16.12], [4.196, 9.624, 18.625], [0.894, 0.254, 15.047], [8.878, 3.351, 14.299], [2.673, 6.364, 16.477], [9.867, 4.67, 15.017], [0.289, 6.02, 20.007], [6.868, 7.799, 16.149], [10.341, 2.272, 16.329], [2.43, 1.878, 16.531], [0.428, 4.856, 17.703], [6.688, 9.154, 11.809], [5.323, 8.071, 17.885], [8.611, 9.098, 16.289]]}, "structure_after_r2SCAN": {"cell_angstrom": [10.5, 10.5, 29.0], "elements": "Si Si O O O O Si Si O Si Si Si O O Si O O O O O Si Si Si O Si Si O O Si Si O Si O O O O O Si Si O O O O O O O O O O O Si O Si O O O Si O O O Si O O O O O O O O Si Si O O O O O O O O Hf Hf O Hf Hf O O Hf O O Hf Hf O O O Hf O O O O O O O Hf O O Hf Hf Hf Hf O O Hf Hf O O O Hf Hf O O O O O O Hf O O Hf Hf O O O O Hf O O Hf O O O Hf O Hf O Mg Mg Mg O O O O Nb O Nb O Nb O O O Nb O O O Mg O O", "tags": "0101000101110111110101010110000011101111000110111011010110100001100110101222221122222221122112121212111111122221122122211121221212122111112211111111111111111111111111", "positions_angstrom": [[0.085, 1.847, 6.324], [1.131, 8.267, 9.392], [5.733, 1.923, 8.987], [2.883, 4.359, 12.221], [9.48, 2.924, 5.693], [9.494, 8.159, 6.264], [8.336, 3.964, 6.32], [2.187, 10.112, 11.825], [6.788, 7.422, 6.034], [4.158, 3.934, 11.348], [6.929, 1.915, 10.078], [4.912, 1.061, 11.953], [6.843, 3.628, 5.745], [3.019, 6.808, 11.485], [4.612, 6.953, 11.206], [4.795, 2.662, 12.14], [5.137, 5.301, 11.273], [8.042, 8.454, 10.71], [8.656, 5.58, 6.216], [3.206, 1.408, 14.225], [0.212, 9.227, 6.615], [10.308, 0.441, 13.557], [4.4, 2.756, 8.592], [9.444, 9.553, 13.608], [8.275, 7.118, 6.696], [8.722, 7.342, 9.845], [1.714, 9.18, 10.614], [4.267, 8.167, 5.253], [3.259, 9.254, 6.003], [3.869, 7.798, 8.371], [1.657, 8.867, 5.892], [5.261, 3.991, 6.006], [7.993, 4.688, 18.032], [9.979, 3.627, 9.959], [0.71, 5.428, 11.288], [4.216, 2.88, 5.381], [7.882, 7.54, 14.521], [9.169, 8.527, 14.864], [9.771, 4.764, 11.074], [3.704, 3.428, 9.882], [1.594, 2.156, 5.775], [10.28, 0.24, 6.128], [2.362, 7.375, 8.799], [4.747, 7.699, 9.742], [3.486, 0.503, 11.348], [8.092, 7.309, 8.316], [8.369, 1.538, 9.416], [9.347, 1.739, 13.564], [7.029, 3.269, 10.843], [3.715, 9.208, 7.574], [0.685, 1.39, 16.254], [8.567, 5.83, 10.609], [5.203, 6.975, 5.932], [9.131, 4.22, 12.457], [8.313, 3.641, 7.9], [5.498, 7.766, 12.219], [2.852, 2.786, 15.054], [0.012, 2.103, 7.926], [10.357, 7.393, 9.816], [4.516, 6.73, 7.372], [3.172, 1.799, 6.052], [5.078, 5.465, 5.306], [3.427, 1.845, 7.663], [5.321, 10.692, 13.256], [0.882, 0.446, 12.335], [3.462, 0.288, 5.496], [4.916, 3.97, 7.619], [1.773, 3.889, 14.662], [6.28, 0.674, 11.065], [9.313, 2.744, 8.794], [2.01, 5.741, 12.177], [0.502, 9.185, 8.234], [8.011, 1.081, 18.023], [3.843, 4.568, 21.794], [1.366, 2.812, 23.552], [4.175, 6.317, 23.606], [9.425, 2.81, 23.607], [1.366, 6.315, 23.553], [7.505, 7.655, 17.783], [9.192, 6.369, 18.358], [2.732, 9.814, 22.079], [6.615, 9.816, 23.551], [5.32, 8.063, 23.181], [0.069, 4.56, 23.182], [3.843, 1.065, 21.795], [1.315, 8.065, 21.594], [0.068, 8.061, 23.18], [2.458, 8.351, 18.153], [5.44, 9.107, 15.21], [0.071, 1.06, 23.182], [7.983, 9.813, 22.079], [2.756, 0.999, 18.41], [5.212, 6.193, 19.308], [9.095, 1.062, 21.794], [3.887, 2.745, 18.396], [6.565, 8.061, 21.594], [6.986, 4.229, 13.863], [1.366, 9.813, 23.552], [2.753, 9.33, 13.195], [6.617, 6.316, 23.554], [0.355, 0.458, 17.528], [5.11, 0.925, 17.922], [6.457, 4.518, 19.448], [1.55, 6.309, 13.583], [5.501, 3.954, 17.678], [3.554, 6.54, 18.07], [1.223, 4.609, 19.341], [2.732, 6.317, 22.079], [5.318, 1.063, 23.182], [4.174, 9.814, 23.606], [6.613, 2.813, 23.551], [6.019, 4.261, 15.722], [0.967, 8.199, 19.594], [9.426, 6.311, 23.604], [1.315, 4.564, 21.596], [0.002, 7.714, 15.297], [7.982, 2.811, 22.08], [7.982, 6.312, 22.079], [4.172, 2.817, 23.607], [7.621, 9.693, 19.804], [2.412, 2.891, 19.951], [0.007, 2.819, 19.046], [9.093, 4.559, 21.795], [7.734, 2.819, 19.853], [2.732, 2.816, 22.079], [6.565, 1.063, 21.595], [-0.085, 9.923, 19.803], [5.317, 4.565, 23.183], [8.841, 2.852, 17.798], [6.562, 4.565, 21.596], [7.712, 6.36, 19.962], [1.315, 1.066, 21.594], [9.093, 8.062, 21.792], [6.353, 7.994, 19.462], [-0.258, 8.081, 17.955], [2.455, 6.401, 19.805], [6.545, 1.02, 19.439], [7.637, 3.082, 15.947], [3.844, 8.066, 21.792], [9.425, 9.811, 23.606], [1.049, 1.051, 19.506], [5.192, 2.779, 19.853], [1.005, 5.635, 15.333], [5.1, 9.76, 19.82], [9.099, 9.831, 18.071], [1.446, 8.475, 16.44], [7.124, 4.813, 11.903], [3.107, 9.823, 16.187], [4.285, 3.421, 15.394], [2.482, 9.785, 20.013], [2.888, 4.554, 18.085], [3.852, 10.114, 14.505], [5.919, 6.261, 15.929], [3.828, 9.889, 18.442], [0.674, 0.418, 14.953], [8.757, 3.472, 14.307], [2.44, 6.625, 16.332], [9.6, 4.911, 14.999], [-0.066, 6.284, 19.889], [6.68, 7.982, 15.985], [10.03, 2.514, 16.126], [2.141, 2.14, 16.397], [0.188, 5.18, 17.569], [6.697, 9.199, 11.769], [4.977, 8.264, 17.788], [8.413, 9.302, 16.102]]}, "run_times": ["melt and quench of 2 cells with the learned potential PET-MAD, 64 runs (166 atoms): 3,460 to 5,289 s each on 4 vCPUs (AMD EPYC).", "r²SCAN relaxation, 128 runs (166 atoms): 103 to 1,461 s each on 16 vCPUs (AMD EPYC, Intel Xeon).", "HSE06 single point, 4 runs (166 atoms): 423 to 511 s each on 16 vCPUs (AMD EPYC)."]}